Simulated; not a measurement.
{"formula": "SrVSeO6", "space_group": "P-31c", "property": "electric field gradients and quadrupole couplings", "method": {"name": "r²SCAN", "program": "dft", "known_error": "In our tests on 74 crystals, none a known magnet or with a U, 83 quadrupole couplings lay typically 10% from the measured ones, but small ones can be far off, and in four salts with nearly degenerate d orbitals Fe's Mössbauer splittings were mostly 1.6 to 3 times too large."}, "notes": ["The gradients are for atoms at rest. Vzz is the tensor's principal value of largest size. A coupling is the size of eQVzz/h, for the isotope's tabulated quadrupole moment Q (Stone, IAEA, INDC(NDS)-0833, 2021).", "The gradients are those of the magnetic state, whose order, uneven filling of the orbitals or slight distortion can give a site a gradient or an asymmetry that the structure's symmetry forbids. Where it makes a site's atoms differ, the largest is given. An NQR line leaves out the hyperfine field of that order, which would split it.", "The remaining notes are on the crystal's structure and ground state.", "r²SCAN can choose the wrong magnetic order, or give one to a crystal that really has none."], "caution": "Some of these results are doubtful; see the notes after them.", "structure": {"cell": {"a": 4.994, "c": 10.672}, "sites": [["Sr", "2b", 0, 0, 0], ["V", "2c", "1/3", "2/3", 0.25], ["Se", "2d", "2/3", "1/3", 0.25], ["O", "12i", 0.0154, 0.3994, 0.6518]], "relaxed_in": "r²SCAN", "starting_structure": "a calculated one from the Alexandria database"}, "values": {"sites": {"Sr": {"Vzz_1e21_V_per_m2": -4.27, "asymmetry": 0.05, "isotope": "87Sr", "quadrupole_coupling_size_MHz": 31.5, "highest_NQR_line_MHz": 5.25}, "V": {"Vzz_1e21_V_per_m2": -8.03, "asymmetry": 0.24, "Vzz_axis": "along c", "isotope": "51V", "quadrupole_coupling_size_MHz": 10.1, "highest_NQR_line_MHz": 2.15}, "Se": {"Vzz_1e21_V_per_m2": -0.81, "asymmetry": 0.88}, "O": {"Vzz_1e21_V_per_m2": 12.3, "asymmetry": 0.27, "isotope": "17O", "quadrupole_coupling_size_MHz": 7.64, "highest_NQR_line_MHz": 2.26}}}, "ground_state": {"method": "r²SCAN", "program": "dft", "energy_above_hull_meV_per_atom": 147, "magnetic_order": "antiferromagnetic"}, "notes_on_the_results": {"notes": ["By Löwdin's projections, V's d orbitals hold 3.18 electrons, and dxy + dx²−y² − (dxz + dyz)/2 − dz² is −0.50, with z along the axis of Vzz. These counts move charge from anions to cations, so they compare only between sites with like neighbours, and to about 0.03 electron. A positive imbalance makes Vzz more positive, but uneven p orbitals, which aren't counted, often outweigh it.", "Where the asymmetry is near 1, Vzz's sign and axis say little.", "The remaining notes are on the crystal's structure and ground state.", "Without a U, the gap in r²SCAN of a compound with moments on an open d shell can be several times too narrow."]}, "run_times": {"this_property": ["r²SCAN single point with electric field gradients (36 atoms, 128 k-points, spin-polarised): 43 s on 16 vCPUs (AMD EPYC).", "r²SCAN single point (36 atoms, 128 k-points, spin-polarised): 73 s on 16 vCPUs (AMD EPYC).", "Together these used 31 vCPU-minutes."]}}